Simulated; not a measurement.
{"formula": "C12H17Cl2N2O3Re", "space_group": "P1", "property": "spin–orbit splittings at the band edges", "method": {"name": "r²SCAN with spin–orbit coupling", "program": "dft", "known_error": "In our tests on 11 semiconductors with no atom heavier than tellurium, r²SCAN's split-off energies were typically 5% under the measured ones (in Carrier and Wei, arXiv:cond-mat/0403409), while its gaps are usually too narrow, and its spin splittings have had only one test against measurement (Sakano et al., arXiv:1205.3005)."}, "notes": ["The bands, and so the gap, were made self-consistent with spin–orbit coupling, with no atom moved.", "Coordinates of k are in the reciprocal axes of the conventional cell."], "caution": "The crystal's structure or ground state is in some doubt; see the notes after the results.", "structure": {"cell": {"a": 6.724, "b": 11.093, "c": 11.417, "alpha": 113.72, "beta": 96.63, "gamma": 96.19}, "sites": [["N", "1a", -0.0173, -0.0029, 0.0022], ["N", "1a", 0.0394, 0.3366, 0.6506], ["N", "1a", 0.1209, 0.1945, 0.2467], ["N", "1a", 0.1804, 0.5248, 0.894], ["H", "1a", 0.0767, 0.532, 0.1815], ["H", "1a", 0.0732, 0.6591, 0.1262], ["H", "1a", 0.1233, 0.9299, 0.8431], ["H", "1a", 0.2277, 0.497, 0.496], ["H", "1a", 0.2033, 0.3906, 0.9805], ["H", "1a", 0.3189, 0.7026, 0.3846], ["H", "1a", 0.3067, 0.8207, 0.3168], ["H", "1a", 0.2433, 0.6237, 0.9456], ["H", "1a", 0.2798, 0.0237, 0.4952], ["H", "1a", 0.3704, 0.2884, 0.3924], ["H", "1a", 0.4489, 0.674, 0.1288], ["H", "1a", 0.4434, 0.4292, 0.8791], ["H", "1a", 0.4228, 0.4774, 0.255], ["H", "1a", 0.4157, 0.5255, 0.7888], ["H", "1a", 0.5445, 0.7871, 0.3675], ["H", "1a", 0.4731, 0.2239, 0.6892], ["H", "1a", 0.4924, 0.4413, 0.1011], ["H", "1a", 0.4381, 0.8825, 0.6105], ["H", "1a", 0.5012, 0.0437, 0.7408], ["H", "1a", 0.6482, 0.5653, 0.2413], ["H", "1a", 0.6092, 0.008, 0.5984], ["H", "1a", 0.6989, 0.7247, 0.5671], ["H", "1a", 0.6978, 0.3132, 0.1957], ["H", "1a", 0.6831, 0.8826, 0.7898], ["H", "1a", 0.7325, 0.0177, 0.0964], ["H", "1a", 0.7427, 0.1123, 0.0047], ["H", "1a", 0.7799, 0.2381, 0.5143], ["H", "1a", 0.867, 0.8477, 0.5481], ["H", "1a", 0.8425, 0.1321, 0.8546], ["H", "1a", 0.8788, 0.5072, 0.3992], ["H", "1a", 0.9461, 0.7794, 0.6582], ["H", "1a", 0.9126, 0.8991, 0.9635], ["H", "1a", 0.9214, 0.0291, 0.4095], ["H", "1a", 0.9917, 0.0681, 0.7357], ["Re", "1a", 0.2304, 0.0155, 0.15], ["Re", "1a", 0.9332, 0.516, 0.7489], ["C", "1a", 0.0121, 0.1137, 0.4919], ["C", "1a", 0.0625, 0.0211, 0.8955], ["C", "1a", 0.1159, 0.4695, 0.9854], ["C", "1a", 0.1415, 0.4145, 0.4097], ["C", "1a", 0.151, 0.5766, 0.1245], ["C", "1a", 0.2228, 0.2999, 0.3535], ["C", "1a", 0.2111, 0.1115, 0.5398], ["C", "1a", 0.2294, 0.3335, 0.702], ["C", "1a", 0.2509, 0.1293, 0.9563], ["C", "1a", 0.3871, 0.742, 0.3218], ["C", "1a", 0.3334, 0.4555, 0.8191], ["C", "1a", 0.3202, 0.2222, 0.6462], ["C", "1a", 0.3751, 0.6303, 0.1869], ["C", "1a", 0.49, 0.5219, 0.1955], ["C", "1a", 0.5611, 0.9669, 0.6654], ["C", "1a", 0.7391, 0.923, 0.7241], ["C", "1a", 0.8177, 0.8123, 0.6187], ["C", "1a", 0.8354, 0.0811, 0.0688], ["C", "1a", 0.8458, 0.3121, 0.2434], ["C", "1a", 0.8954, 0.4005, 0.9396], ["C", "1a", 0.9076, 0.0437, 0.8021], ["C", "1a", 0.9375, 0.2007, 0.189], ["C", "1a", 0.9482, 0.4196, 0.3551], ["C", "1a", 0.9313, 0.2284, 0.549], ["O", "1a", 0.0671, 0.9248, 0.1959], ["O", "1a", 0.1043, 0.6076, 0.7086], ["O", "1a", 0.3102, 0.2017, 0.9066], ["O", "1a", 0.3461, 0.1299, 0.0635], ["O", "1a", 0.8071, 0.4048, 0.833], ["O", "1a", 0.8123, 0.3444, 0.9973], ["Cl", "1a", 0.3806, 0.8444, 0.0051], ["Cl", "1a", 0.531, 0.0748, 0.301], ["Cl", "1a", 0.6383, 0.4623, 0.5944], ["Cl", "1a", 0.7838, 0.6886, 0.8932]], "relaxed_in": "r²SCAN+rVV10", "starting_structure": "a measured one from the Crystallography Open Database"}, "values": {"r²SCAN_gap_without_the_coupling_eV": 1.4, "r²SCAN_gap_with_the_coupling_eV": 1.41, "valence_top_at": "zone-boundary point k = (0.5, 0.5, −0.5)", "conduction_bottom_at": "zone-boundary point k = (0.5, 0.5, −0.5)", "valence_spin_splitting_meV": 0, "valence_spin_splitting_coefficient_α_eV_Å": "under 0.05", "conduction_spin_splitting_meV": 0, "conduction_spin_splitting_coefficient_α_eV_Å": "under 0.05"}, "ground_state": {"method": "r²SCAN+rVV10", "program": "dft", "energy_above_hull_meV_per_atom": 182, "magnetic_order": "none"}, "notes_on_the_results": {"notes": ["Without the coupling, neither edge is a threefold level that lies clear of the other bands, so no split-off energy is given.", "Spins at the valence edge: the band's two branches lie within 1 meV of each other. Near the zone-boundary point k = (0.5, 0.5, −0.5) they have no splitting that is linear in k, or one with a coefficient under 0.05 eV Å. The fit gives about 0.009, which is too small to be resolved here.", "Spins at the conduction edge: the band's two branches lie within 1 meV of each other. Near the zone-boundary point k = (0.5, 0.5, −0.5) they have no splitting that is linear in k, or one with a coefficient under 0.05 eV Å. The fit gives about 0.022, which is too small to be resolved here.", "The remaining notes are on the crystal's structure and ground state.", "The crystal's relaxation moved far from the starting structure.", "Its volume ends 5% smaller than in the measured structure from which it began. The calculation leaves out thermal and zero-point expansion.", "In our tests on crystals of molecules, so narrow a gap in r²SCAN+rVV10 was typically 25 to 40% narrower than HSE06's."]}, "run_times": {"this_property": ["r²SCAN single point, 2 runs (74 atoms): 14 s (12 k-points) and 71 s (54 k-points) on 16 vCPUs (Intel Xeon).", "r²SCAN single point with band energies, 3 runs (74 atoms, 12 k-points): from 56 s (bands at 24 k-points) to 1.7 min (bands at 76 k-points) on 16 vCPUs (Intel Xeon), summing to 3.6 min.", "r²SCAN+SOC single point with band energies (74 atoms, 12 k-points, with a search for the band edges over many further k-points): 9.2 min on 16 vCPUs (Intel Xeon).", "Together these used 3.8 vCPU-hours."]}}